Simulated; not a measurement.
{"molecule": "MnF3", "what": "The cross section and rate for the ionisation of manganese trifluoride by electrons, with its polarisability, in the gas", "formula": "F3Mn", "about": "Each species is calculated as one molecule in vacuum, in its lowest form found. Molecules are chosen to fill series, and some have never been made.", "series": ["The ions of MF3, in the gas", "The ions of MnX3, in the gas", "The ions of MnFₙ, in the gas"], "method": {"structure": "The lowest form found of the neutral, a quintet, from starts that the learned potential OrbMol-v2 proposed. It was relaxed in ωB97X-D3(BJ), in PySCF.", "cross_section": "The binary-encounter-Bethe (BEB) model of Kim and Rudd (Phys. Rev. A 50, 3954), a formula with no fitted constant, on the binding and kinetic energies of Hartree–Fock orbitals from PySCF 2.15.1. Those are in def2-TZVP. The level with the largest share (73%) of the orbital that ωB97X-D3(BJ)'s ion lacks is moved to ωB97M-V's vertical ionisation energy, as is any that lies above that, and the others keep Hartree–Fock's energies, which are often too deep. The rates depend strongly on those levels, so they're rougher than the peak. It's the total over all the ions that a collision gives, but leaves out excitation followed by autoionisation. Orbitals of like energies are listed together. Atoms beyond Ne have that basis uncontracted, and SBKJC core potentials, after Huo and Kim (Chem. Phys. Lett. 319, 576). Ionisation from those cores is left out.", "on_G₀W₀'s_levels": "The same sum, on ωB97X-D3(BJ)'s orbitals in that basis, with their binding energies from PySCF's G₀W₀ (density-fitted, by analytic continuation), and with no level moved. Each estimates a band of the photoelectron spectrum, without spin–orbit coupling, though beyond about 20 eV a real band often breaks up into satellites. Levels that DFT puts deeper than 40 eV only keep DFT's energies, and are marked so. A level's make-up is Löwdin's, in the free atoms' orbitals. Each spin has levels of its own, which only roughly stand for the ion's multiplets.", "dipole_and_polarisability": "ωB97M-V without its VV10 term, in PySCF, with all electrons in x2c-TZVPPall and diffuse functions. The polarisability is the electronic part alone, from the dipole in small static fields."}, "checks_against_measurements": ["On 1 measured peak cross section of a transition metal's compound, BEB on Hartree–Fock's levels is off by 0.30 Å² (2.0%), but that is too few to judge. BEB on G₀W₀'s levels is off by 9.7%.", "The rates, and the cross sections away from the peak, aren't checked.", "On 23 measured first photoelectron bands of transition metals' compounds (mostly closed shells), G₀W₀ is off by a mean of 0.25 eV (2.6%) and at most 0.7 eV, which passes the limit of 5% that was set beforehand. Their deeper levels aren't checked.", "On 16 measured polarisabilities (of hydrides, halides, three metallocenes and OsO4), ωB97M-V is off by a mean of 0.31 Å³ (3.6%), which passes the limit of 6% that was set beforehand, as do its trends. It had no case like this one, so this counts as unchecked."], "doubts": ["Some of these results are doubtful; see the notes after them."], "vertical_ionisation_energy_eV": {"ωB97M-V": 12.69, "PBE0-D3(BJ)": 12.44, "r²SCAN-D4": 11.75, "B2GP-PLYP-D3(BJ)": 13.66, "CCSD(T)": 12.67}, "Hartree–Fock_orbitals_[binding_eV,kinetic_eV,electrons]": [[16.3, 111.0, 1, "moved to the ionisation energy"], [16.7, 87.3, 2], [16.9, 101.8, 2], [17.2, 80.1, 3], [17.2, 92.5, 1], [17.6, 80.8, 2], [17.9, 81.9, 4], [18.4, 86.7, 1], [19.1, 83.2, 1], [19.1, 93.0, 1], [22.6, 168.3, 2], [23.1, 170.1, 1], [24.2, 168.7, 1], [42.2, 106.3, 6], [66.1, 93.5, 1], [67.9, 92.6, 2], [79.6, 96.0, 3], [106.3, 50.9, 1], [116.6, 51.9, 1], [715.0, 1013.4, 6]], "BEB_cross_section_Å²": {"15 eV": 0.0375, "20 eV": 0.506, "30 eV": 2.16, "50 eV": 4.08, "70 eV": 4.97, "100 eV": 5.49, "200 eV": 5.29, "500 eV": 3.66, "1000 eV": 2.39}, "its_peak": {"eV": 128, "Å²": 5.59}, "BEB_rate_coefficient_for_Maxwellian_electrons_m³_per_s": {"kT = 2 eV": {"value": 9.7e-18, "with_the_methods'_highest_and_lowest_ionisation_energies": [7.7e-18, 1.3e-17]}, "kT = 3 eV": {"value": 1.8e-16, "with_the_methods'_highest_and_lowest_ionisation_energies": [1.6e-16, 2e-16]}, "kT = 5 eV": {"value": 2.3e-15, "with_the_methods'_highest_and_lowest_ionisation_energies": [2.2e-15, 2.4e-15]}, "kT = 10 eV": {"value": 2e-14, "with_the_methods'_highest_and_lowest_ionisation_energies": [2e-14, 2.1e-14]}}, "on_G₀W₀'s_levels": {"G₀W₀_levels_[binding_eV,kinetic_eV,electrons,make-up]": [[12.8, 151.0, 1, "61% F 2p, 37% Mn 3d"], [13.5, 142.1, 1, "63% F 2p, 35% Mn 3d"], [13.9, 136.2, 1, "65% F 2p, 34% Mn 3d"], [14.1, 133.8, 1, "55% Mn 3d, 34% F 2p"], [14.7, 88.4, 2, "100% F 2p"], [15.2, 81.8, 3, "96% F 2p"], [15.5, 83.3, 4, "96% F 2p"], [15.9, 84.6, 2, "90% F 2p"], [16.4, 89.0, 1, "87% F 2p"], [16.8, 90.9, 1, "81% F 2p"], [16.9, 131.3, 2, "64% Mn 3d, 36% F 2p"], [17.0, 115.0, 1, "59% F 2p, 38% Mn 3d"], [17.5, 107.7, 1, "65% F 2p, 30% Mn 3d"], [17.9, 128.7, 1, "60% Mn 3d, 38% F 2p"], [36.4, 108.1, 6, "94% F 2s"], [59.6, 92.3, 3, "99% Mn 3p", "DFT's"], [65.0, 94.5, 3, "99% Mn 3p", "DFT's"], [92.5, 50.4, 1, "99% Mn 3s", "DFT's"], [97.5, 51.2, 1, "99% Mn 3s", "DFT's"], [673.7, 1012.9, 6, "100% F 1s", "DFT's"]], "BEB_cross_section_Å²": {"15 eV": 0.0744, "20 eV": 1.16, "30 eV": 3.2, "50 eV": 5.39, "70 eV": 6.35, "100 eV": 6.88, "200 eV": 6.49, "500 eV": 4.43, "1000 eV": 2.87}, "its_peak": {"eV": 120, "Å²": 6.94}, "BEB_rate_coefficient_for_Maxwellian_electrons_m³_per_s": {"kT = 2 eV": 2.4e-17, "kT = 3 eV": 3.8e-16, "kT = 5 eV": 4.1e-15, "kT = 10 eV": 3e-14}, "agreement": "Its first level, at 12.82 eV, is 1% above ωB97M-V's vertical ionisation energy. Its peak is 24% above that on Hartree–Fock's levels, and its rate at kT = 3 eV is 114% above theirs."}, "in_ωB97M-V": {"dipole_moment_D": 1.41, "mean_polarisability_Å³": 4.29}, "atoms_in_ωB97X-D3(BJ)_Å": "Mn 0.000 0.000 0.000; F 0.341 1.025 -1.340; F 1.467 -0.087 0.943; F -1.663 -0.502 -0.175", "notes_on_the_results": {"doubts": ["CCSD(T) is unsure, since its triples move it by 0.90 eV for the vertical ionisation energy.", "The double hybrid lies 0.98 eV outside the other functionals' range for the vertical ionisation energy. Either side may be wrong, as where one determinant describes a species badly.", "In the reference determinant of CCSD(T), MnF3⁺ at the neutral's structure is a mixture of spins (⟨S²⟩ is 4.15, against 3.75 for a pure quartet), which makes CCSD(T) and B2GP-PLYP-D3(BJ) less sure.", "In B2GP-PLYP-D3(BJ), MnF3⁺ at the neutral's structure slid away from the electronic state that it started in."]}, "run_times": ["ωB97X-D3(BJ) relaxations of a neutral species, with its vibrations, and its single points in four functionals and with spin–orbit coupling, and its ions at that structure, its Hartree–Fock orbitals and its dipole in small fields, in PySCF (4 atoms): 306 s on 4 vCPUs (AMD EPYC).", "ωB97X-D3(BJ) single points of a neutral and its cation, with the neutral's Hartree–Fock orbitals and G0W0 levels, in PySCF (4 atoms): 55 s on 4 vCPUs (AMD EPYC)."]}